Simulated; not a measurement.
{"formula": "CaCd2Sb2", "space_group": "P-3m1", "property": "lattice thermal conductivity", "of": {"temperature_K": 600}, "method": {"name": "the phonons' Boltzmann equation with three-phonon, four-phonon and isotope scattering, and wave-like tunnelling between branches, on forces from r²SCAN+rVV10", "program": "The DFT code, phono3py 4.13 and FourPhonon 1.3, with our own scripts for the force constants", "known_error": "In our tests near 300 K, some in PBEsol, crystals that were too anharmonic for this method or had imaginary modes came out at 0.3 to 4 times the measured value."}, "notes": ["Wavevectors q are in the reciprocal axes of the conventional cell.", "The values leave out spin–orbit coupling.", "The remaining notes are on the crystal's structure and ground state.", "Without spin–orbit coupling, a narrow gap in r²SCAN+rVV10 of a compound of Sb, Te, Hg or Tl can be too wide as well as too narrow.", "With spin–orbit coupling a gap in r²SCAN+rVV10 is usually too narrow, so it needn't be nearer the real one than the gap without."], "caution": "Some of these results are doubtful; see the notes after them.", "values": {"conductivity_W_per_m_K": null}, "structure": {"cell": {"a": 4.656, "c": 7.568}, "sites": [["Ca", "1a", 0, 0, 0], ["Cd", "2d", "1/3", "2/3", 0.3706], ["Sb", "2d", "1/3", "2/3", 0.7633]], "relaxed_in": "r²SCAN+rVV10", "starting_structure": "a measured one from the Crystallography Open Database"}, "ground_state": {"method": "r²SCAN+rVV10", "program": "dft", "energy_above_hull_meV_per_atom": 0, "magnetic_order": "none"}, "notes_on_the_results": {"notes": ["The conductivity isn't settled, since in displacements as large as thermal motion's at 600 K the cubic forces are 35.9% of the harmonic ones, and we trust force constants of the lattice at rest only up to 30%. The fitted force constants give no imaginary phonon.", "Its phonons' widths are on average 8.4% of their frequencies, where we trust this perturbation theory only up to 8%. The solution itself came to 1.05 W/(m K), as a mean over directions. That and the figures below may be far off, and count as no values. In our tests, crystals that were too anharmonic mostly came out at 0.4 to 0.9 times their measured conductivities, but CuI at 4 times. The force constants were fitted to the forces in 114 randomly displaced supercells, with Born charges found by perturbation theory with r²SCAN.", "By direction, the solution came to 1.15 W/(m K) in the plane of a and b, and 0.86 along c.", "The heat capacity is 1.45 MJ/(m³ K). In displacements as large as classical thermal motion's, the cubic forces are 36% of the harmonic ones. The strongest bonds set that figure, which says little of a loosely held atom. Over all the modes, most of which carry little heat, the phonons' widths are on average 8.4% of their frequencies. Four-phonon collisions make 26% of the scattering of those that carry the heat.", "Half of the heat is carried by phonons below 31 cm⁻¹, and nine tenths below 63, in a spectrum that reaches 193 and whose widest gap runs from 87 to 100. Half is carried by free paths of over 15 nm, in modes that hold 0.88% of the heat capacity. Half is carried by phonons that are faster than 1.7 km/s, and half by those that live longer than 8.2 ps. These medians follow whichever modes still carry the heat, so more scattering can raise them.", "By frequency, in steps of 20 cm⁻¹ from zero, the shares of the heat are 31, 38, 19, 3, 0, 3 and 3%, with 2% above 140. By branch, counted from the lowest at each wavevector, the first 6 carry 24, 33, 27, 5, 3 and 0%, and the other 9 together 8%.", "These are the 8 modes with the largest shares of the heat on this mesh of 2,601 wavevectors, each with its number of equivalent wavevectors, its frequency, speed and lifetime, and their joint share: branch 3 at q = (1/17, 0, 0), ×6, 18 cm⁻¹, 3.7 km/s, 35 ps, 6.5%; branch 2 at q = (1/17, 0, 0), ×6, 10 cm⁻¹, 2.0 km/s, 60 ps, 3.2%; branch 3 at q = (0, 0, 1/9), ×2, 17 cm⁻¹, 3.4 km/s, 53 ps, 3.1%; branch 2 at q = (1/17, 0, 1/9), ×6, 14 cm⁻¹, 2.0 km/s, 65 ps, 3.1%; branch 2 at q = (0, 1/17, 1/9), ×6, 15 cm⁻¹, 2.0 km/s, 54 ps, 2.7%; branch 3 at q = (0, 1/17, 1/9), ×6, 23 cm⁻¹, 3.3 km/s, 20 ps, 2.6%; branch 1 at q = (1/17, 0, 1/9), ×6, 13 cm⁻¹, 1.8 km/s, 60 ps, 2.3%; branch 1 at q = (1/17, 0, 0), ×6, 9 cm⁻¹, 1.8 km/s, 38 ps, 1.7%. The modes nearest Γ also stand for the longer waves that the mesh misses, so their shares, and those of the lowest frequencies, depend on the mesh. The four-phonon rates are sampled at random, so the lifetime and share of a mode that is scattered mostly that way can be far off.", "It would be 33% higher without four-phonon scattering, the same with one isotope of each element, and 1% lower by relaxation times, which treat every collision as resisting the flow. Tunnelling between modes gives 17% of it, or 0.18 W/(m K), which is left out of the shares of the heat above. Our own correction for the longest sound waves, which phono3py's mesh samples poorly, gives 10% of the conductivity. In grains of 100 nm, whose walls scatter every phonon, it is 0.84 W/(m K), or 80% as much. That includes 0.18 W/(m K) of tunnelling, which was calculated again with the walls' scattering added to the modes' widths. Of the heat in those grains, tunnelling aside, half is carried below 35 cm⁻¹ and nine tenths below 106, and the lowest three branches carry 80%. With tunnelling, the conductivity within such a grain is 0.93 W/(m K) along a, 0.93 along b and 0.66 along c. Tunnelling isn't calculated again for the mean values without four-phonon scattering and with one isotope of each element, but is held at 0.18 W/(m K).", "By the fitted force constants, the lowest optical mode at Γ is 48 cm⁻¹, moving the atoms mostly perpendicular to c, with 53% of its kinetic energy on Cd and 47% on Sb; and the lowest mode of the waves that double the cell, at A, is 23 cm⁻¹, moving the atoms mostly perpendicular to c, with 51% of its kinetic energy on Sb and 40% on Cd. Under 40 cm⁻¹ the fit can be off by tens of cm⁻¹, and can hide a weak instability. A mode can be low because its atoms are heavy, so these shares needn't show which atom is held most loosely.", "At 600 K its phonons are strongly damped. Heat then also shifts their frequencies, which is left out, and can change the value by a third or more.", "A separate calculation of its harmonic spectrum, by frozen waves, found no imaginary mode at its own wavevectors."]}, "run_times": {"this_property": ["Drawing of randomly displaced supercells: 1 s on 4 vCPUs (AMD EPYC).", "r²SCAN+rVV10 single point, 58 runs: from 7 s (30 atoms, 2×2×2 k-mesh) to 19 s (30 atoms, 18 k-points) on 16 vCPUs (AMD EPYC), summing to 10 min.", "r²SCAN+rVV10 single point, 60 runs: from 15 s (20 atoms, 2×2×2 k-mesh) to 29 s (20 atoms, 16 k-points) on 4 vCPUs (AMD EPYC), summing to 20 min.", "r²SCAN DFPT permittivity and Born charges with their ground state (5 atoms, 320 k-points, further k-points of its own for the field's response): 33 s on 16 vCPUs (AMD EPYC).", "phono3py and FourPhonon, phonon Boltzmann transport with three-phonon scattering and randomly sampled four-phonon processes, after a fit of force constants to given forces (5 atoms, 2,601 three-phonon q-points): 3.0 min on 16 vCPUs (AMD EPYC).", "Together these used 5.0 vCPU-hours."]}}